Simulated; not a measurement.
{"formula": "KSb(PO4)2", "space_group": "R-3", "property": "lattice thermal conductivity", "of": {"temperature_K": 600}, "method": {"name": "the phonons' Boltzmann equation with three-phonon, four-phonon and isotope scattering, and wave-like tunnelling between branches, on forces from r²SCAN", "program": "The DFT code, phono3py 4.13 and FourPhonon 1.3, with our own scripts for the force constants", "known_error": "In our tests near 300 K, some in PBEsol, crystals that were too anharmonic for this method or had imaginary modes came out at 0.3 to 4 times the measured value."}, "notes": ["The crystal is taken as perfectly ordered, and any mixing of its elements on one kind of site, as in a solid solution, would usually lower the conductivity, and greatly if their masses differ widely.", "An element's sites are numbered in the order in which the structure lists them.", "Wavevectors q are in the reciprocal axes of the conventional cell.", "The values leave out spin–orbit coupling.", "The remaining notes are on the crystal's structure and ground state.", "The gap in r²SCAN is typically 20 to 30% too narrow, by our tests."], "caution": "Some of these results are doubtful; see the notes after them.", "structure": {"cell": {"a": 4.784, "c": 25.423}, "sites": [["K", "3a", 0, 0, 0], ["Sb", "3b", 0, 0, 0.5], ["P", "6c", 0, 0, 0.2355], ["O", "6c", 0, 0, 0.2936], ["O", "18f", 0.017, 0.3787, 0.8792]], "relaxed_in": "r²SCAN", "starting_structure": "a calculated one from the Materials Project"}, "values": {"conductivity_W_per_m_K": null}, "ground_state": {"method": "r²SCAN", "program": "dft", "energy_above_hull_meV_per_atom": 0, "magnetic_order": "none"}, "notes_on_the_results": {"notes": ["The conductivity isn't settled, since the calculation gives its phonons a mean width of 9.2% of their frequencies, which is too wide for the method, whose limit is 8%. That width may be the method's error, since the crystal has stiff bonds, with phonons up to 1289 cm⁻¹, and where such bonds swing, as in a molecular ion, this method can overstate four-phonon scattering. Without four-phonon scattering, whose calculated rates are unsure once they are so high, the mean width would be 4.5%. The fitted force constants give no imaginary phonon.", "The solution itself came to 1.30 W/(m K), as a mean over directions. That and the figures below may be far off, and count as no values. In our tests, crystals that were too anharmonic mostly came out at 0.4 to 0.9 times their measured conductivities, but CuI at 4 times. The force constants were fitted to the forces in 118 randomly displaced supercells, with Born charges found by perturbation theory with r²SCAN.", "By direction, the solution came to 1.65 W/(m K) in the plane of a and b, and 0.61 along c.", "The heat capacity is 2.56 MJ/(m³ K). In displacements as large as classical thermal motion's, the cubic forces are 19% of the harmonic ones. The strongest bonds set that figure, which says little of a loosely held atom. Over all the modes, most of which carry little heat, the phonons' widths are on average 9.2% of their frequencies, and would be 4.5% without four-phonon scattering. Four-phonon collisions make 28% of the scattering of those that carry the heat.", "Half of the heat is carried by phonons below 54 cm⁻¹, and nine tenths below 425, in a spectrum that reaches 1289 and whose widest gap runs from 664 to 916. Half is carried by free paths of over 4.2 nm, in modes that hold 0.79% of the heat capacity. Half is carried by phonons that are faster than 2.8 km/s, and half by those that live longer than 1.5 ps. These medians follow whichever modes still carry the heat, so more scattering can raise them. Those figures are of the mean over directions. In the worst one, half of the heat is carried by modes that hold 0.46% of the heat capacity, and the carriers' velocities have a median component that way of 1.4 km/s, and their lifetimes a median of 1.9 ps. In the best, those are 0.54%, 2.1 km/s and 1.5 ps.", "By frequency, in steps of 100 cm⁻¹ from zero, the shares of the heat are 64, 13, 10, 1, 4, 1 and 2%, with 5% above 700. By branch, counted from the lowest at each wavevector, the first 6 carry 15, 21, 25, 1, 3 and 7%, and the other 30 together 27%.", "These are the 8 modes with the largest shares of the heat on this mesh of 729 wavevectors, each with its number of equivalent wavevectors, its frequency, speed and lifetime, and their joint share: branch 3 at q = (0, 1/9, 1/3), ×6, 50 cm⁻¹, 5.2 km/s, 8.0 ps, 8.7%; branch 3 at q = (1/9, 0, 0), ×6, 50 cm⁻¹, 5.3 km/s, 4.9 ps, 6.9%; branch 2 at q = (1/9, 0, 1/3), ×6, 34 cm⁻¹, 3.4 km/s, 13 ps, 6.3%; branch 2 at q = (1/9, 0, 0), ×6, 34 cm⁻¹, 3.7 km/s, 5.8 ps, 3.9%; branch 2 at q = (1/9, 0, 2/3), ×6, 37 cm⁻¹, 3.0 km/s, 11 ps, 3.1%; branch 3 at q = (1/9, 0, 1/3), ×6, 54 cm⁻¹, 5.1 km/s, 2.5 ps, 2.7%; branch 3 at q = (0, 1/9, 2/3), ×6, 54 cm⁻¹, 4.7 km/s, 3.4 ps, 2.3%; branch 1 at q = (0, 0, 1/3), ×2, 12 cm⁻¹, 2.6 km/s, 45 ps, 2.1%. The modes nearest Γ also stand for the longer waves that the mesh misses, so their shares, and those of the lowest frequencies, depend on the mesh. The four-phonon rates are sampled at random, so the lifetime and share of a mode that is scattered mostly that way can be far off.", "It would be 38% higher without four-phonon scattering, the same with one isotope of each element, and the same by relaxation times, which treat every collision as resisting the flow. Tunnelling between modes gives 32% of it, or 0.42 W/(m K), which is left out of the shares of the heat above. Our own correction for the longest sound waves, which phono3py's mesh samples poorly, gives 10% of the conductivity. In grains of 100 nm, whose walls scatter every phonon, it is 1.18 W/(m K), or 91% as much. That includes 0.41 W/(m K) of tunnelling, which was calculated again with the walls' scattering added to the modes' widths. Of the heat in those grains, tunnelling aside, half is carried below 60 cm⁻¹ and nine tenths below 445, and the lowest three branches carry 57%. With tunnelling, the conductivity within such a grain is 1.49 W/(m K) along a, 1.49 along b and 0.57 along c. Tunnelling isn't calculated again for the mean values without four-phonon scattering and with one isotope of each element, but is held at 0.42 W/(m K).", "By the fitted force constants, the lowest optical mode at Γ is 79 cm⁻¹, moving the atoms mostly perpendicular to c, with 87% of its kinetic energy on K; and the lowest mode of the waves that double the cell, at q = (0, 0, 3/2), is 37 cm⁻¹, moving the atoms mostly along c, with 40% of its kinetic energy on O (31% on O2), 40% on Sb and 20% on P. Under 40 cm⁻¹ the fit can be off by tens of cm⁻¹, and can hide a weak instability. A mode can be low because its atoms are heavy, so these shares needn't show which atom is held most loosely.", "At 600 K its phonons are strongly damped. Heat then also shifts their frequencies, which is left out, and can change the value by a third or more. The widths and the four-phonon share may be too high, and the conductivity too low, since the crystal has stiff bonds, with phonons up to 1289 cm⁻¹, and where such bonds swing, as in a molecular ion, this method can overstate four-phonon scattering.", "A separate calculation of its harmonic spectrum, by frozen waves, found no imaginary mode at its own wavevectors."]}, "run_times": {"this_property": ["Drawing of randomly displaced supercells: 2 s on 4 vCPUs (AMD EPYC).", "r²SCAN single point, 46 runs: from 6 s to 15 s (both of those: 60 atoms, 6 k-points) on 16 vCPUs, summing to 6.6 min.", "r²SCAN single point, 76 runs: from 11 s (36 atoms, 6 k-points) to 29 s (48 atoms, 2×2×2 k-mesh) on 4 vCPUs (AMD EPYC), summing to 25 min.", "r²SCAN DFPT permittivity and Born charges with their ground state (12 atoms, 64 k-points, further k-points of its own for the field's response): 11 s on 16 vCPUs (AMD EPYC).", "phono3py and FourPhonon, phonon Boltzmann transport with three-phonon scattering and randomly sampled four-phonon processes, after a fit of force constants to given forces (12 atoms, 729 three-phonon q-points): 4.2 min on 16 vCPUs (AMD EPYC).", "Together these used 4.6 vCPU-hours."]}}